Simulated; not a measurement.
{"property": "core-level binding energies and their shifts (XPS)", "surface": "hydroxylated wurtzite ZnO(0001), with 5.6 bridging OH per nm²", "species": "What this step leaves on the surface.", "step": "Surface group's replacement, on hydroxylated wurtzite ZnO(0001), with 5.6 bridging OH per nm²: N₂H₄ replaces a surface OH with NHNH₂, releasing H₂O", "equation": "OH* + N₂H₄ → NHNH₂* + H₂O", "notation": "A star marks what is bound to the surface.", "molecules": ["N₂H₄, hydrazine", "H₂O, water"], "structure_from": "r²SCAN+rVV10 in our DFT code relaxed it, after a search with a learned potential. In that functional the step's energy is -0.34 eV, where a negative one is downhill. That doesn't show that the step occurs, and the product may have lower forms.", "series": ["Core levels after a step on several surfaces: N₂H₄ replaces a surface OH with NHNH₂, releasing H₂O, changing the surface", "Core levels after a step on hydroxylated wurtzite ZnO(0001), with 5.6 bridging OH per nm²: HY replaces a surface OH with Y, releasing H₂O, changing the molecule HY"], "slab": "The slab was cut from the bulk crystal, with 4 bilayers, of which the lowest 2 are held. It has one OH for every two top Zn, at places that were sought with the learned potential PET-MAD and ranked in r²SCAN+rVV10. Its back has H on half of the O, which fills its bands. Here its cell has 53 O, 48 Zn, 14 H and 2 N in all, on 1.08 nm², which makes 0.92 of the added species per nm². The slab is undoped, so the field of the crystal's spontaneous polarisation isn't screened by carriers.", "definition": "A binding energy is the energy that takes one electron out of that atom's core shell, with the other electrons relaxed and the nuclei held, as in the main line of an X-ray photoelectron spectrum (XPS). It counts from the clean face's vacuum level, with the substrate's own lines held where they are on the clean face, as spectra are aligned in practice. A measured spectrum counts from the sample's Fermi level, and so lies several eV lower, so it's the distances between the lines here, the substrate's included, that compare with one. A shift is this line less the other, so that a positive one is a higher binding energy. Its initial-state part is the change in the depth of the shell's Kohn–Sham level without a hole, and its final-state part is the rest, which is negative where the hole is better screened. Satellites, multiplets and vibrations are left out.", "method": "Plane-wave PAW DFT in VASP 6.6.1, in r²SCAN, HSE06 and PBEsol, all on that one structure, with a cutoff of 450 eV, real-space projectors, Gaussian smearing of 0.05 eV, the Γ point, and the Coulomb kernel cut off across the vacuum. The PAW files are O, Zn, H and N_GW. Each energy is the difference of two self-consistent total energies, with and without the hole (ΔSCF). The hole is spherical and has no spin, and the rest of the core is frozen. The runs have no spin. The electron leaves the slab. Our own classical correction turns the thin slab, with a hole in every cell, into a thick solid with one hole. It treats the hole as a charge in a layered dielectric (after Komsa and Pasquarello, Phys. Rev. Lett. 110, 095505, 2013), whose permittivity is the slab's own answer to a field in r²SCAN. With a hole the bands' fillings are held, with few or no empty bands, so VASP's warnings of too few bands and of their order are expected. The energy is minimised until a step gains under 3 meV, or for at most 16 steps (twice, if those still gain over 30), in PBEsol from the ground state's orbitals, and then in each other functional from the last one's. That aims at the state which grows out of the ground state, though where the hole pulls an empty level down, electrons can drift into it. Charges are Bader's, from critic2, and count the hole's own. They're only a rough guide to a shift, since a hole makes its atom's basin swell, and the border between two atoms of one element moves easily. So a species' gain of Bader electrons overstates what the hole draws from the slab, most of all where its atom is bonded to the surface. A bond here is a distance within about 0.4 Å of the sum of two covalent radii.", "scale": "The calculation gives only differences, so each functional is made to match one measured line of each element, which no shift depends on: N 1s at 405.52 eV in NH3 gas (as given by Jana and Herbert, 2023); Zn 2p3/2 at 1021.8 eV from the Fermi level in zinc (as given by the X-Ray Data Booklet), with HSE06 made to match r²SCAN on ZnMe2 gas instead; O 1s at 539.9 eV in H2O gas (as given by Ozaki et al., 2016). ", "known_errors": "Our lab check was on OH, water and small molecules on oxides, half of them on TiO₂. r²SCAN missed 14 measured shifts between two lines of one element in one sample by 0.30 eV on average, or 11% of their mean size (HSE06 by 0.31 eV and PBEsol by 0.29 eV), and by 1.1 at most, and had the right sign in 14 of the 14 of 0.2 eV or more. It missed 4 distances between lines of unlike elements by 0.34 eV on average, or 0.16% (HSE06 by 0.26 eV and PBEsol by 0.53 eV), and by 0.5 at most. That met our own marks. The scale of Zn is set in a metallic crystal, and carries over to other materials less well. On such scales r²SCAN's binding energies of gases were off from measurements by -0.1 to +0.1 eV for Sn, -1.2 to -0.3 eV for Ti, -1.1 to -0.3 eV for Cr, +0.3 to +0.4 eV for Fe and +0.2 to +0.9 eV for Co (at most 0.3%), and no other element was tested. A distance between such a line and another element's has that error too, and shifts between like compounds should be surer. On the molecules by which we chose the PAW files, r²SCAN's shifts differed on average from those of all-electron PySCF, whose whole core relaxes, by 0.04 eV for N (1%; 8 molecules; 0.02 eV in the final-state part alone), 0.14 eV for Zn (6%; 3 molecules; 0.29 eV in the final-state part alone) and 0.03 eV for O (2%; 8 molecules; 0.05 eV in the final-state part alone). In tests on a few insulators and semiconductors, a line moved by 0.03 eV on average and 0.16 at most with the holes twice as far apart, at the same coverage (21 holes, in PBEsol); by 0.03 eV on average and 0.10 at most with a thicker slab (9 holes, in PBEsol); by 0.01 eV on average and 0.08 at most with a finer k-mesh (15 holes, in PBEsol); by 0.03 eV on average and 0.13 at most with a cutoff of 600 eV and exact projectors (9 holes, in r²SCAN). Between our thin slabs of one compound, the distance of the substrate's own lines from each other varies by up to about 0.4 eV (0.7 in SrTiO₃). No shift of a surface species from a free molecule was checked against measurements, and such a one also has the error of the face's vacuum level. The lines are for this coverage, and include the field of the species in the other cells. In three PBEsol tests outside metals, a quarter of the coverage moved a line by 0.14 to 0.37 eV, or 14 to 27% of the species' change to the vacuum level. A line also depends on its structure: bonds 0.02 Å shorter moved one molecule's Hf 4f by 0.22 eV.", "substrate": {"about": "Its own lines are of a hole on one atom near the clean slab's middle, which is only 5 Å under its outermost atoms, moved by their initial-state shifts to the mean of that element's atoms there.", "doubt": "This polar slab has a field of its own, which tilted the inner levels by about 0.14 eV a bilayer in a PBEsol test of one ending. That lowers the top's lines against the substrate's own by roughly 0.2 eV, which isn't taken out, and can be most of a shift.", "binding_energy_eV": {"Zn 2p3/2": {"r²SCAN": 1024.07, "HSE06": 1024.06, "PBEsol": 1024.09}, "O 1s": {"r²SCAN": 533.28, "HSE06": 533.11, "PBEsol": 533.52}}, "standard_deviation_of_those_atoms'_levels_in_r²SCAN_eV": {"Zn": 0.13, "O": 0.07}, "electronic_permittivity_in_the_slab's_middle_in_r²SCAN": 4.6, "change_of_the_vacuum_level_from_the_clean_face's_in_r²SCAN_eV": 0.3}, "lines": [{"line": "N 1s", "atom": "N1", "which_is": "N in H3N2, bonded to H and N, and to 2 Zn of the surface", "atoms_like_it_with_itself": 1, "bond_lengths_ang": {"H": [1.02], "N": [1.46], "surface Zn": [2.08, 2.13]}, "height_over_the_clean_face's_outermost_heavy_atom_ang": 0.2, "binding_energy_eV": {"r²SCAN": 402.11, "HSE06": 402.13, "PBEsol": 402.27}, "shifts": [{"from": "free N2H4's N bonded to 2 H and N", "eV": {"r²SCAN": -3.85, "HSE06": -3.87, "PBEsol": -3.73}, "initial-state_part_in_r²SCAN_eV": -1.05, "final-state_part_in_r²SCAN_eV": -2.8}], "in_r²SCAN": {"bader_charge_without_and_with_the_hole_e": [-0.88, -0.88], "species'_gain_of_bader_electrons_with_the_hole": 0.39, "correction_for_the_hole's_images_already_included_eV": 2.97}}, {"line": "N 1s", "atom": "N2", "which_is": "N in H3N2, bonded to 2 H and N, and to Zn of the surface", "atoms_like_it_with_itself": 1, "bond_lengths_ang": {"H": [1.02, 1.04], "N": [1.46], "surface Zn": [2.06]}, "hydrogen_bonds": ["donated to O, 1.81 Å from the H"], "height_over_the_clean_face's_outermost_heavy_atom_ang": 0.5, "binding_energy_eV": {"r²SCAN": 403.4, "HSE06": 403.42, "PBEsol": 403.47}, "shifts": [{"from": "free N2H4's N bonded to 2 H and N", "eV": {"r²SCAN": -2.56, "HSE06": -2.57, "PBEsol": -2.54}, "initial-state_part_in_r²SCAN_eV": -0.18, "final-state_part_in_r²SCAN_eV": -2.38}], "in_r²SCAN": {"bader_charge_without_and_with_the_hole_e": [-0.91, -0.98], "species'_gain_of_bader_electrons_with_the_hole": 0.35, "correction_for_the_hole's_images_already_included_eV": 3.0}}, {"line": "Zn 2p3/2", "atom": "Zn3", "which_is": "surface Zn bonded to 3 O, and to N of the species", "atoms_like_it_with_itself": 3, "bond_lengths_ang": {"O": [1.93, 1.96, 1.97], "species N": [2.06]}, "height_over_the_clean_face's_outermost_heavy_atom_ang": -1.3, "binding_energy_eV": {"r²SCAN": 1024.23, "HSE06": 1024.27, "PBEsol": 1024.24}, "shifts": [{"from": "the substrate's own line", "eV": {"r²SCAN": 0.16, "HSE06": 0.21, "PBEsol": 0.15}, "initial-state_part_in_r²SCAN_eV": 0.1, "final-state_part_in_r²SCAN_eV": 0.06}], "in_r²SCAN": {"bader_charge_without_and_with_the_hole_e": [1.24, 1.83], "range_of_the_like_atoms'_initial-state_shifts_from_this_one_eV": [-0.03, 0.21], "correction_for_the_hole's_images_already_included_eV": 2.79}}, {"line": "O 1s", "atom": "O4", "which_is": "surface O bonded to H and Zn", "atoms_like_it_with_itself": 1, "bond_lengths_ang": {"H": [0.96], "Zn": [1.92]}, "hydrogen_bonds": ["accepted from N, 1.81 Å from the H"], "height_over_the_clean_face's_outermost_heavy_atom_ang": 0.7, "binding_energy_eV": {"r²SCAN": 533.85, "HSE06": 533.79, "PBEsol": 533.94}, "shifts": [{"from": "the substrate's own line", "eV": {"r²SCAN": 0.58, "HSE06": 0.67, "PBEsol": 0.42}, "initial-state_part_in_r²SCAN_eV": -0.69, "final-state_part_in_r²SCAN_eV": 1.27}], "in_r²SCAN": {"bader_charge_without_and_with_the_hole_e": [-1.27, -0.78], "correction_for_the_hole's_images_already_included_eV": 3.03}}, {"line": "Zn 2p3/2", "atom": "Zn5", "which_is": "surface Zn bonded to 4 O", "atoms_like_it_with_itself": 1, "bond_lengths_ang": {"O": [1.96, 1.99, 2.01, 2.1]}, "height_over_the_clean_face's_outermost_heavy_atom_ang": -1.3, "binding_energy_eV": {"r²SCAN": 1024.77, "HSE06": 1024.86, "PBEsol": 1024.7}, "shifts": [{"from": "the substrate's own line", "eV": {"r²SCAN": 0.7, "HSE06": 0.8, "PBEsol": 0.61}, "initial-state_part_in_r²SCAN_eV": 0.5, "final-state_part_in_r²SCAN_eV": 0.2}], "in_r²SCAN": {"bader_charge_without_and_with_the_hole_e": [1.29, 1.84], "correction_for_the_hole's_images_already_included_eV": 2.76}}], "agreement_of_the_functionals": {"shifts_whose_sign_they_agree_on": 5, "shifts_whose_sign_they_disagree_on": 0, "their_mean_span": "0.13 eV, or 9% of the shifts' mean size"}, "clean_face's_top_atoms'_binding_energies_in_r²SCAN_eV": ["O bonded to H and 3 Zn, 0.0 Å deep: 534.63", "Zn bonded to 5 O, 1.1 Å deep: 1024.53", "Zn bonded to 4 O, 1.4 Å deep: 1024.38", "O bonded to 4 Zn, 1.7 Å deep: 533.29", "O bonded to 4 Zn, 2.1 Å deep: 533.06"], "structure": {"about": "In Å, with z along the outward normal. The atoms with lines are numbered, and the rest of the species and the slab's nearest atoms follow.", "cell_ang": [[11.174, 0.0, 0.0], [-5.587, 9.677, 0.0], [0.0, 0.0, 22.0]], "atoms": ["N1 0.00 0.00 0.00", "N2 -1.43 -0.08 0.30", "Zn3 -2.27 0.04 -1.58", "O4 -2.02 -2.79 0.42", "Zn5 0.43 -4.88 -1.53", "H 0.50 -0.09 0.88", "H -1.68 0.63 0.98", "H -1.67 -1.03 0.64", "H -2.63 -3.27 0.98", "Zn -2.29 -3.10 -1.46", "O -4.15 0.01 -2.04", "O -1.30 1.61 -2.24", "O -1.36 -4.64 -2.27", "O -1.31 -1.55 -2.23", "O 1.54 -6.46 -2.01", "O 1.42 -3.16 -1.86", "Zn 0.50 -1.39 -1.46", "O -0.55 -6.22 -0.24", "Zn 0.46 1.62 -1.30", "O 1.62 0.12 -2.14", "H -0.68 -5.97 0.68", "Zn -2.17 -6.29 -1.59", "Zn -4.11 0.04 -4.02", "H -0.82 3.60 0.73", "Zn 1.51 -6.42 -4.02", "O 0.58 -4.78 -4.67", "Zn 1.46 -3.16 -3.95", "Zn 0.41 -8.03 -1.39", "O -0.66 3.37 -0.19", "Zn -1.34 -1.55 -4.16", "O -2.29 0.06 -4.79", "Zn -1.31 1.66 -4.18"]}, "run_times": ["the ground state of a slab in VASP, in PBEsol and then r²SCAN and then HSE06, with its answer to a field (117 atoms): 1,444 s on 16 vCPUs (Intel Xeon).", "a core hole of a slab in VASP, in PBEsol and then r²SCAN and then HSE06, 5 runs (117 atoms): 1,029 to 1,709 s each on 16 vCPUs (AMD EPYC, Intel Xeon)."]}